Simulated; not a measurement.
{"formula": "Cs2HgSn3Se8", "space_group": "P2_12_12_1", "property": "the band gap in LAK, TASK, mTASK or HLE17, semilocal stand-ins for a hybrid", "method": {"name": "a meta-GGA made for gaps, starting from the crystal as relaxed in r²SCAN+rVV10", "program": "VASP 6.6.1", "settings": {"functional": "HLE17"}, "run_in": "HLE17", "in_general": "Each meta-GGA is self-consistent on the ground state's structure and magnetic order, without spin–orbit coupling. Against measured gaps, our mean signed errors for s–p semiconductors and for insulators over 4.5 eV were: TASK +0.1 and −0.5 eV, mTASK +0.4 and +0.5, LAK −0.2 and −2.4, HLE17 −0.3 and −1.7, and r²SCAN −0.6 and −2.5. All were low for oxides with empty d shells, and TASK averaged −0.7 in oxides and fluorides. VASP gives the levels, and our own scripts find the band edges. Any check in GPAW calls Libxc through a wrapper of our own for LAK and HLE17, and makes some of its PAW files afresh.", "caveats": ["HLE17's authors scaled its exchange and correlation empirically, partly to match semiconductors' measured band gaps, and this crystal may have been among those used."]}, "structure": {"cell": {"a": 7.962, "b": 12.639, "c": 18.569}, "sites": [["Cs", "4a", 0.2394, 0.1851, 0.1577], ["Cs", "4a", 0.2493, 0.119, 0.5487], ["Hg", "4a", 0.016, 0.9972, 0.3464], ["Sn", "4a", 0.0091, 0.4787, 0.6537], ["Sn", "4a", 0.2329, 0.4245, 0.9843], ["Sn", "4a", 0.2396, 0.4425, 0.3237], ["Se", "4a", 0.0068, 0.117, 0.9494], ["Se", "4a", 0.0144, 0.1077, 0.7379], ["Se", "4a", 0.0263, 0.8744, 0.2286], ["Se", "4a", 0.0357, 0.8666, 0.4594], ["Se", "4a", 0.2359, 0.6347, 0.1593], ["Se", "4a", 0.2347, 0.6236, 0.955], ["Se", "4a", 0.2393, 0.8584, 0.8509], ["Se", "4a", 0.2428, 0.6419, 0.354]], "relaxed_in": "r²SCAN+rVV10", "starting_structure": "a measured one from the Crystallography Open Database"}, "values": {"band_gap_in_HLE17_in_eV": 1.4, "excess_of_the_least_direct_gap_over_the_band_gap_in_HLE17_in_eV": 0}, "notes_on_the_results": {"notes": ["Band gap in HLE17, by VASP, on the structure that r²SCAN+rVV10 gave: 1.40 eV, direct, at Γ.", "Band gap in r²SCAN+rVV10 itself, by our DFT code in the ground state: 1.40 eV, direct, at Γ."]}, "run_times": {"this_calculation": ["VASP, HLE17 ground state and band-edge search (56 atoms, 6 k-points): 69 min on 60 vCPUs (Intel Xeon)."]}}